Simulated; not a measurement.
{"what": "the O 1s XPS line, atom by atom", "series": ["the O 1s line in this stack, by the atom's bonds and depth, with typical atoms of the commonest and the most unlike bondings", "the core lines of amorphous SiO₂ between electrodes, by the electrode", "the O 1s line of O in each bonding at an interface, from that of the amorphous SiO₂ there, by the stack"], "stack": "amorphous SiO₂ between Mo(110) electrodes with 1.8 more O per nm²", "model": "The clean cell has 210 atoms and an area of 112 Å², with sides of 10.3 and 10.9 Å. It repeats the electrode and the oxide with no vacuum, so it's a shorted capacitor with two interfaces, whose outer planes of metal are 19.5 Å apart. The electrode is 5 atomic planes of bcc Mo(110). It has r²SCAN's lattice. The oxide has 2 O atoms beyond its formula for each interface. The learned potential PET-MAD melted the oxide and cooled it over 19 ps to its bulk's density, with springs that kept the electrode whole, the silica fully bonded and the layers from mixing. r²SCAN took the lowest of 2 such stacks, tried 14 local disturbances on it (none of the last round lowered it by over 0.06 eV), and relaxed its atoms and period. It is one model, and a real interface has many structures. A barrier comes from a straight line through the oxide's inner potentials, extended towards the metal, though in a glass they can bend. ", "method": "XPS binding energies by ΔSCF in VASP 6.6.1, with plane waves to 420 eV and PAW potentials, in the meta-GGA r²SCAN, the meta-GGA LAK and the GGA PBEsol, each self-consistent. A binding energy is the total energy with one core electron taken from one atom, less the ground state's, with the atoms held. The valence electrons relax about the hole. The hole is spherical and has no spin, and the other core electrons are frozen, so there are no multiplets, spin–orbit splittings, satellites or widths. The structures were relaxed beforehand in our DFT code's r²SCAN. The runs have the one k-point (¼, ¼, 0), 0.2 eV of Gaussian smearing and no spin. The electron goes to the Fermi level, so the cell stays neutral. The hole's periodic images are removed by this study's own model of a Gaussian charge between grounded plates, with the oxide's calculated optical permittivity. The metal's electrons screen the hole, partly on its own atom, whose gain is counted in the bands within about 1 eV of the Fermi level. Holes are made only in the metal and within about 5.5 Å of it, since in so small a cell a further one and its images can pull the oxide's conduction band down to the Fermi level. The PAW files are Mo_sv, O and Si_GW. Where mixing didn't settle, a run went on by direct minimisation, and any error from FEXCP is that first try's.", "known_errors": "Against measurements, this study's HSE06 values (r²SCAN's at metals) were off on average by 0.32 eV (28.4%) in 55 shifts of atoms at interfaces or defects (with the right sign in 50 of the 51 of 0.3 eV or more), 0.33 eV (12.1%) in 16 shifts between layers (with the right sign in 16 of the 16 of 0.3 eV or more) and 0.42 eV (42% of a typical shift of 1 eV) in 38 lines counted from another element's or from a metal's Fermi level. Our marks are 25% with nine right signs in ten for each of the first two groups, and 0.5 eV for the third. By those, the first misses. Without GeO₂'s values, whose miss led us to change Ge's PAW file, the first group was 0.29 eV (26.6%) off, and the first misses. 49 more measured values have no calculated one. A measured peak's assignment to a bonding is itself often inferred, and some were measured on another shell, as Ga's and Ge's 3d. Of the shifts in the first two groups, O's 12 were 0.50 eV (32.1%) off. As a test of the frozen core, HSE06's shifts between gas molecules were set against all-electron ΔSCF in PySCF: O 1s was, on average over 15 shifts, 0.02 eV (1%) off. The oxide's binding energies include this model's interface dipole, and are probably too high: against 18 measurements, such stacks' barriers for electrons in our DFT code's HSE06 were 0.8 eV off on average (25%) with oxidised interfaces and 1.3 eV (42%) with stoichiometric ones, mostly too low. In r²SCAN, in two stacks on Ru, a 4 × 4 mesh of k-points lowered the metal's line by 0.12 to 0.13 eV, which can be most of a metal atom's shift, and six of the oxide's by up to 0.06 eV (6% of a shift of 1 eV). In four stacks, twice the area moved eight of the oxide's lines by −0.07 to +0.12 eV. It raised most those whose hole draws part of an electron into the oxide, as happens where the barrier is low. ", "conventions": "A shift is positive where the binding energy is higher, and counts from a layer's mean line in the clean stack: O 1s from that of the amorphous SiO₂. A mean line is that of the layer's regular inner atoms, with their mean initial state and the mean screening of up to three of them. In the oxide they are those 3 to 5.5 Å from the metal, which screens them more than it would a thick film, and so unevenly that this zero is uncertain by a few tenths of an eV. A shift's initial-state part is that of the core's Kohn–Sham level in the ground state, and its final-state part is the rest, which comes from how the hole is screened. Each binding energy is calculated as a difference from the same line in a gas, and put on an absolute scale by the measured O 1s at 539.9 eV in H₂O (as given in Huang, J. Chem. Theory Comput., 20, 7990, 2024). A shift uses no measured value. Bader charges are our DFT code's, in r²SCAN, without the hole. Atoms keep their numbers in the clean stack. A depth counts from the plane that divides two layers, which an interface's own atoms can lie on either side of.", "mean_lines": [{"line": "O 1s", "layer": "amorphous SiO₂", "inner_atoms": 30, "of_which_a_hole_counts_in_the_mean": 3, "shift_eV": "the zero", "O 1s binding energy from the Fermi level, eV": {"r²SCAN": 532.41, "LAK": 532.46, "PBEsol": 532.4}, "standard_deviation_of_their_initial_state_shifts_in_PBEsol_eV": 0.21, "part of the line that is screening by the other layers, in the continuum model, eV": -0.65}], "atoms_with_a_hole": [{"atom": "O117", "place": "1.2 Å outside the electrode's outer plane at interface 1", "bonds_angstrom": {"Mo77": 1.998, "Mo78": 2.016, "Mo73": 2.095}, "bond_angles_degrees": [84, 94, 95], "bader_charge": -1.12, "O 1s shift, eV": {"r²SCAN": -2.21, "LAK": -2.41, "PBEsol": -1.93}, "parts_of_PBEsol's_shift_eV": {"initial_state": 0.42, "final_state": -2.35}, "O 1s binding energy from the Fermi level, eV": {"r²SCAN": 530.19, "LAK": 530.04, "PBEsol": 530.47}}, {"atom": "O165", "place": "1.5 Å into the amorphous SiO₂ from the electrode's outer plane at interface 1", "bonds_angstrom": {"Si114": 1.648, "Mo67": 2.167, "Mo80": 2.213, "Mo78": 2.436}, "bader_charge": -1.5, "O 1s shift, eV": {"r²SCAN": -0.75, "LAK": -0.85, "PBEsol": -0.59}, "parts_of_PBEsol's_shift_eV": {"initial_state": 0.91, "final_state": -1.5}, "O 1s binding energy from the Fermi level, eV": {"r²SCAN": 531.65, "LAK": 531.6, "PBEsol": 531.81}, "its_gain_of_electrons_with_the_hole_in_r²SCAN": -0.01}, {"atom": "O183", "place": "1.7 Å into the amorphous SiO₂ from the electrode's outer plane at interface 1", "bonds_angstrom": {"Si161": 1.663, "Mo68": 2.114, "Mo69": 2.291}, "bond_angles_degrees": [78, 86, 111], "bader_charge": -1.45, "O 1s shift, eV": {"r²SCAN": -1.94, "LAK": -2.06, "PBEsol": -1.72}, "parts_of_PBEsol's_shift_eV": {"initial_state": 0.08, "final_state": -1.8}, "O 1s binding energy from the Fermi level, eV": {"r²SCAN": 530.47, "LAK": 530.39, "PBEsol": 530.68}, "its_gain_of_electrons_with_the_hole_in_r²SCAN": -0.03}, {"atom": "O182", "place": "2.0 Å into the amorphous SiO₂ from the electrode's outer plane at interface 1", "bonds_angstrom": {"Si85": 1.603, "Mo71": 1.951}, "bond_angles_degrees": [151], "bader_charge": -1.46, "O 1s shift, eV": {"r²SCAN": -1.95, "LAK": -2.01, "PBEsol": -1.81}, "parts_of_PBEsol's_shift_eV": {"initial_state": -0.3, "final_state": -1.51}, "O 1s binding energy from the Fermi level, eV": {"r²SCAN": 530.46, "LAK": 530.44, "PBEsol": 530.6}, "its_gain_of_electrons_with_the_hole_in_r²SCAN": -0.04}, {"atom": "O201", "place": "4.2 Å into the amorphous SiO₂ from the electrode's outer plane at interface 1", "bonds_angstrom": {"Si144": 1.624, "Si133": 1.626}, "bond_angles_degrees": [126], "bader_charge": -1.68, "O 1s shift, eV": {"r²SCAN": 0.07, "LAK": 0.07, "PBEsol": 0.08}, "parts_of_PBEsol's_shift_eV": {"initial_state": -0.28, "final_state": 0.36}, "O 1s binding energy from the Fermi level, eV": {"r²SCAN": 532.48, "LAK": 532.52, "PBEsol": 532.49}, "its_gain_of_electrons_with_the_hole_in_r²SCAN": 0.0}, {"atom": "O168", "place": "4.4 Å into the amorphous SiO₂ from the electrode's outer plane at interface 2", "bonds_angstrom": {"Si82": 1.618, "Si170": 1.624}, "bond_angles_degrees": [139], "bader_charge": -1.68, "O 1s shift, eV": {"r²SCAN": 0.44, "LAK": 0.45, "PBEsol": 0.41}, "parts_of_PBEsol's_shift_eV": {"initial_state": 0.23, "final_state": 0.18}, "O 1s binding energy from the Fermi level, eV": {"r²SCAN": 532.85, "LAK": 532.91, "PBEsol": 532.81}, "its_gain_of_electrons_with_the_hole_in_r²SCAN": 0.0}, {"atom": "O111", "place": "3.6 Å into the amorphous SiO₂ from the electrode's outer plane at interface 2", "bonds_angstrom": {"Si203": 1.622, "Si138": 1.658}, "bond_angles_degrees": [123], "bader_charge": -1.67, "O 1s shift, eV": {"r²SCAN": -0.46, "LAK": -0.5, "PBEsol": -0.44}, "parts_of_PBEsol's_shift_eV": {"initial_state": 0.11, "final_state": -0.55}, "O 1s binding energy from the Fermi level, eV": {"r²SCAN": 531.94, "LAK": 531.95, "PBEsol": 531.96}, "its_gain_of_electrons_with_the_hole_in_r²SCAN": 0.0}, {"atom": "O210", "place": "2.3 Å into the amorphous SiO₂ from the electrode's outer plane at interface 2", "bonds_angstrom": {"Si162": 1.624, "Si137": 1.723, "Mo15": 2.418}, "bond_angles_degrees": [87, 118, 154], "bader_charge": -1.69, "O 1s shift, eV": {"r²SCAN": -0.03, "LAK": -0.05, "PBEsol": -0.03}, "parts_of_PBEsol's_shift_eV": {"initial_state": 0.83, "final_state": -0.86}, "O 1s binding energy from the Fermi level, eV": {"r²SCAN": 532.38, "LAK": 532.4, "PBEsol": 532.37}, "its_gain_of_electrons_with_the_hole_in_r²SCAN": -0.01}, {"atom": "O122", "place": "1.6 Å into the amorphous SiO₂ from the electrode's outer plane at interface 2", "bonds_angstrom": {"Si180": 1.638, "Mo6": 2.152, "Mo7": 2.158}, "bond_angles_degrees": [82, 97, 108], "bader_charge": -1.47, "O 1s shift, eV": {"r²SCAN": -1.27, "LAK": -1.37, "PBEsol": -1.14}, "parts_of_PBEsol's_shift_eV": {"initial_state": 0.4, "final_state": -1.54}, "O 1s binding energy from the Fermi level, eV": {"r²SCAN": 531.13, "LAK": 531.08, "PBEsol": 531.27}, "its_gain_of_electrons_with_the_hole_in_r²SCAN": -0.03}], "agreement_of_the_functionals_on_those_shifts": {"margin": 0.1, "all methods": {"on_each_atom's_sign": {"agree": 7, "disagree": 0, "too_close_to_tell": 2}, "on_each_pair's_order": {"agree": 34, "disagree": 0, "too_close_to_tell": 2}}, "LAK against r²SCAN": {"on_each_atom's_sign": {"agree": 7, "disagree": 0, "too_close_to_tell": 2}, "on_each_pair's_order": {"agree": 34, "disagree": 0, "too_close_to_tell": 2}, "mean_difference": -0.07, "mean_absolute_difference_as_percent_of_the_mean_size": 7.1, "mean_absolute_difference_in_changes_between_atoms_as_percent_of_their_mean_size": 6.7}, "PBEsol against r²SCAN": {"on_each_atom's_sign": {"agree": 7, "disagree": 0, "too_close_to_tell": 2}, "on_each_pair's_order": {"agree": 34, "disagree": 0, "too_close_to_tell": 2}, "mean_difference": 0.103, "mean_absolute_difference_as_percent_of_the_mean_size": 10.9, "mean_absolute_difference_in_changes_between_atoms_as_percent_of_their_mean_size": 10.9}}, "PBEsol's initial-state shifts of all the O atoms, with no hole": [{"layer": "amorphous SiO₂", "bonded_to": "three Mo", "atoms": 2, "mean_eV": 0.42, "range_eV": [0.42, 0.42]}, {"layer": "amorphous SiO₂", "bonded_to": "three Mo and one Si", "atoms": 4, "mean_eV": 0.84, "range_eV": [0.76, 0.91]}, {"layer": "amorphous SiO₂", "bonded_to": "two Mo and one Si", "atoms": 5, "mean_eV": 0.31, "range_eV": [0.08, 0.4]}, {"layer": "amorphous SiO₂", "bonded_to": "one Mo and one Si", "atoms": 1, "mean_eV": -0.3}, {"layer": "amorphous SiO₂", "bonded_to": "two Si and one Mo", "atoms": 4, "mean_eV": 0.63, "range_eV": [0.28, 0.96]}, {"layer": "amorphous SiO₂", "bonded_to": "two Si", "atoms": 72, "mean_eV": 0.03, "range_eV": [-0.41, 0.52]}], "median minutes for one hole on 32 CPUs, with each functional starting from the last one's orbitals": {"PBEsol": 8.3, "r²SCAN": 5.8, "LAK": 4.5}, "run_times": ["single points of the ground state in VASP, in PBEsol, then r²SCAN, then LAK (210 atoms): 1,301 s on 32 vCPUs (AMD EPYC).", "single points with a core hole in VASP, in PBEsol, then r²SCAN, then LAK, 9 runs (210 atoms): 958 to 1,722 s each on 32 vCPUs (AMD EPYC, Intel Xeon)."]}